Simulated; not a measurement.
{"formula": "Mg5ZnSn", "space_group": "P4/mmm", "property": "optical response and colour of a metal", "method": {"name": "r²SCAN", "program": "dft", "known_error": "In our tests on 21 metals, its reflectance near 633 nm missed the measured one by 4 percentage points in the median, but by 19 to 28 in copper, TiN and AuAl₂, and in an earlier test by 38 in VN."}, "notes": ["The spectrum is that of independent particles, without local fields or spin–orbit coupling. The free electrons' damping isn't calculated, but taken as 0.1 eV. The transitions between bands are smeared by 0.1 eV, and their lifetimes, which would smooth peaks and dips, are left out.", "A reflectance is a flat surface's at normal incidence, and the colour is that of its mirror reflection in daylight. They and ε are means over polarisations. The film is free-standing and has that mean ε, and the sunlight is AM1.5G. The sphere is far smaller than the wavelength, and a value for a range is a mean over photon energy.", "The lowest plasmon is taken as the first energy at which ε₁ rises through zero with an ε₂ under 2, or under 5 if that zero is sharp. The strongest peak of energy loss can lie far higher. Over 8 eV ε₁ often grazes zero, so the plasmon can be many eV wide, and another zero could have counted. Its energy hasn't been tested against measurement."], "values": {"unscreened_plasma_energy_of_free_electrons_eV": 5.02, "least_unscreened_plasma_energy_over_polarisations_eV": 4.5, "polarisation_of_plasmon_and_onset": "across c", "lowest_plasmon_eV": 11.82, "interband_onset_eV": null, "reflectance_percent": {"450 nm": 76, "550 nm": 73, "633 nm": 70, "650 nm": 70}, "permittivity_at_633_nm": {"ε1": -13, "ε2": 42}, "interband_ε2": {"0.5 eV": 40, "0.75 eV": 31, "1 eV": 29, "1.25 eV": 29, "1.5 eV": 43, "2 eV": 40, "3 eV": 12, "5 eV": 1.8}, "plasmonic_quality_−ε1/ε2_at_633_nm": 0.31, "colour_CIELAB": {"L*": 88, "a*": 0, "b*": -3, "C*": 3}, "sunlight_absorbed_by_an_opaque_piece_percent": 31, "daylight_through_a_10_nm_film_percent": 10, "width_of_hyperbolic_range_eV": 0.0, "absorption_of_a_small_sphere_in_water_um2_per_um3": {"400 to 700 nm": 7.7, "700 to 1350 nm": 3.6}, "mean_interband_ε2_from_800_to_2500_nm": 33}, "structure": {"cell": {"a": 4.619, "c": 7.133}, "sites": [["Mg", "1a", 0, 0, 0], ["Mg", "4i", 0, 0.5, 0.2921], ["Zn", "1b", 0, 0, 0.5], ["Sn", "1c", 0.5, 0.5, 0]], "relaxed_in": "r²SCAN", "starting_structure": "a calculated one from the Alexandria database"}, "ground_state": {"method": "r²SCAN", "program": "dft", "energy_above_hull_meV_per_atom": 56, "magnetic_order": "none"}, "notes_on_the_results": {"notes": ["The free electrons' plasma energy is 5.02 eV (5.3 across c and 4.5 along c). The plasmon is given for light polarised across c, where the crystal conducts best. That polarisation's ε₁ first rises through zero at 1.11 eV, but with an ε₂ of 21 that is too damped to count as a plasmon. The lowest zero that is sharp, or has little loss, is the plasmon at 11.82 eV.", "Up to 8 eV, the mean ε₂ of the transitions between bands has a local peak of 50 at 1.7 eV. For light polarised across c, the ε₂ of the transitions between bands is already over 1 at 0.3 eV, the lowest energy that is looked at, so no onset is given. A clear window, in which it stays under 1 just above the plasmon, is looked for only where the plasmon lies under 5 eV.", "At 633 nm, depending on the polarisation, it reflects 69% across c and 74% along c, a contrast of 6 points by the unrounded values.", "Between 0.5 and 5 eV, a small sphere of it in water absorbs with its most prominent peak at 1.11 eV, where its cross-section for each volume is 4.4 μm² per μm³ and ε is 0.18 + 21i for the polarisation that absorbs most. By 5 eV that cross-section has risen further, to 111. The sphere's plasmon needs ε₁ near −3.5 and a small ε₂.", "From 0.64 eV to 1.10 eV, ε₁ is negative for one polarisation and positive for another, and that is the widest of several such stretches. But to count as hyperbolic it has to be larger in size than ε₂ in both, and no such range is 0.05 eV wide. Within that stretch it comes nearest at 0.76 eV, where ε is −25 + 31i across c and 18 + 47i along c."]}, "run_times": {"this_property": ["r²SCAN single point with independent-particle optics (7 atoms, 384 k-points, 192-point k-mesh for the optics, 86 bands, k·p interpolation between the k-points): 58 s on 4 vCPUs (AMD EPYC)."]}}